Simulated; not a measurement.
{"property": "adsorption energy", "adsorbate": "iPrOH", "adsorbate_name": "isopropanol", "adsorbate_formula": "C3H8O", "surface": "Ru(0001), with a quarter layer of O in hcp hollows (2×2)", "series": ["Adsorption of water and the alcohols, ROH, on Ru(0001), with a quarter layer of O in hcp hollows (2×2), changing the group R", "Adsorption of iPrOH on metals with adsorbed O, changing the metal, with its usual cover of O", "Adsorption of iPrOH on the metals, nitrides and oxides that meet in selective deposition, changing the surface", "Adsorption of iPrOH on Ru(0001), changing how the surface is ended"], "definition": "The energy of the slab with one adsorbate, less those of the relaxed clean slab and the free adsorbate, so that a negative one means binding. It has no zero-point, thermal or spin–orbit term.", "method": "Plane-wave PAW DFT, with a dipole correction and Gaussian smearing of 0.2 eV, extrapolated to none. r²SCAN+rVV10 relaxed the slabs at a cutoff of 570 eV with a shifted 2×2 mesh, and their energies are single points with a shifted 3×3 mesh. rev-vdW-DF2 and vdW-DF2 each relaxed the lowest structure and its references again, with no search of its own (so a looser form may be lower in it) and with the slab scaled to its own lattice, at 510 eV (570 for vdW-DF2). The free adsorbate is in a box, at Γ with 0.01 eV of smearing, relaxed from a conformer that the learned potential OrbMol chose. The DFT code's cutoffs are the middle of a smooth edge, and its single points have its search for lower electronic states. The slab's runs have no spin.", "slab": "The slab was cut from the bulk crystal, with 4 atomic layers. The lowest 2 are held at the bulk's places. Its cell has 64 Ru and 4 O, and one adsorbate on one side, which is 0.99 per nm².", "search": "The learned potential PET-MAD with D3 and another learned potential proposed poses from 240 starts and 72 further moves. DFT took a few steps in 10 trials, and went on to relax 5. The search was for the whole molecule, and didn't look for its reactions, whose products may lie much lower. Starts were put in contact, so a barrier may lie between the gas and a structure here.", "known_errors": "This sort of face wasn't checked against measurements. On others r²SCAN+rVV10 mostly bound small adsorbates too strongly, with mean errors of 23% for atoms, radicals and CO on bare metals, 31% for other molecules there and 41% on bare conducting compounds. Against the RPA on its own structures, on Cu, Ru, Mo and TiN, r²SCAN+rVV10 bound molecules more strongly by 0.42 eV on average (44%, in 38 cases), and atoms and radicals by 0.45 eV (12%, in 17). rev-vdW-DF2 did so by 21% and 13%. In 70 random cases, two searches that were at least as thorough as this one differed by over 0.05 eV in five (by up to 1.2 eV, or about 50%), and in a sixth only one of them found a minimum with the molecule whole. So a lower structure is missed in a few per cent or more. In 25 cases, 1.3 to 2 times the area moved the energy by 0.02 eV on average (1%), and 0.19 at most. On ten metallic faces two more held layers moved CO's and O's energies by 0.06 eV on average (2%), and by 0.13 at most.", "adsorption_energy_eV": {"r²SCAN+rVV10": -1.32, "rev-vdW-DF2": -1.12, "vdW-DF2": -0.95}, "agreement": "The 3 functionals agree on the sign. They span 0.37 eV, or 28% of r²SCAN+rVV10's value.", "log10_of_the_desorption_rate_per_s": {"about": "Only an estimate, which takes the binding energy for the barrier. Its prefactor of 1e16 per second is assumed, and could be off by two or three powers of ten. Each 0.1 eV of error in the energy is about another, and r²SCAN+rVV10 mostly binds too strongly, so the true rate is probably higher, and may lie outside the range. A reaction may come first.", "150 °C": {"r²SCAN+rVV10": 0, "range_over_the_functionals": [0, 5]}, "300 °C": {"r²SCAN+rVV10": 4, "range_over_the_functionals": [4, 8]}}, "in_r²SCAN+rVV10": {"geometry": {"about": "A bond here is a distance within 0.4 Å of the sum of two covalent radii, or 0.3 Å with H.", "binding": "Its O is bonded to 1 Ru of the surface. It donates 1 hydrogen bond.", "bonds_to_the_surface": {"adsorbate O (which had bonds to 1 C and 1 H) to surface Ru": {"ang": [2.19], "bond_index_ICOBI": [0.23]}}, "hydrogen_bonds_ang": [{"adsorbate O–H···O": 2.26}], "height_of_its_lowest_O_over_the_outermost_O_ang": 0.97, "its_most_changed_bonds_free_and_adsorbed_ang": {"C–O": [[1.432, 1.465]]}, "angles_free_and_adsorbed_deg": {"at its bonded O": [[108.0], [110.4]]}, "largest_move_in_the_slab_but_for_H_ang": {"O": 0.05}, "shortest_distance_to_its_periodic_images_ang": 6.95}, "parts_of_the_energy_eV": {"straining_the_slab": 0.04, "straining_the_adsorbate": 0.06, "joining_the_two_in_those_shapes": -1.42}, "rVV10's_term_within_the_whole_eV": -0.4, "bader_charges_e": {"net_on_the_adsorbate's_atoms": 0.08, "at_its_closest_bonds_before_and_after": {"adsorbate O (which had bonds to 1 C and 1 H)": [-1.11, -1.14], "surface Ru": [-0.01, 0.16]}}, "dipole_of_the_free_adsorbate_debye": 1.6, "work_function_clean_and_covered_eV": [5.29, 4.27], "d_band_centre_of_the_clean_site_from_the_fermi_level_eV": {"Ru": -1.64}, "other_relaxed_structures": [{"binding": "1 of its H is bonded to 1 Ru of the surface. It donates 1 hydrogen bond.", "closest_bonds": ["adsorbate H (which had bonds to 1 C) to surface Ru, 1.93 Å"], "energy_from_the_same_zero_eV": -0.94}], "structure": {"about": "In Å, from the slab's nearest atom, with z along the outward normal.", "cell_ang": [[10.788, 0.0, 0.0], [-5.394, 9.343, 0.0], [0.0, 0.0, 28.0]], "adsorbate": ["C 1.21 -0.27 4.18", "C 0.41 0.61 3.25", "C -0.74 1.33 3.91", "O -0.11 -0.24 2.17", "H 0.57 -1.01 4.67", "H 1.99 -0.80 3.63", "H 1.68 0.34 4.96", "H 1.06 1.31 2.74", "H -1.29 1.93 3.19", "H -1.42 0.62 4.39", "H -0.36 2.00 4.69", "H -0.97 -0.62 2.42"], "nearest_atoms_of_the_slab": ["Ru 0.00 0.00 0.00", "O -2.64 -1.54 1.22", "O 0.02 3.12 1.19", "O 2.71 -1.55 1.19", "Ru 1.45 2.30 0.05", "Ru -1.26 -2.39 0.04", "Ru -2.70 0.10 0.04", "Ru -1.42 2.31 0.05", "Ru 1.29 -2.39 0.05", "Ru 2.72 0.09 0.05"]}}, "as_the_other_functionals_relaxed_it": {"rev-vdW-DF2": {"lattice_longer_by_percent": 0.5, "bond_from_its_O_to_Ru_ang": 2.2}, "vdW-DF2": {"lattice_longer_by_percent": 3.6, "binding": "Its O is bonded to 1 Ru of the surface.", "bond_from_its_O_to_Ru_ang": 2.29}}, "orbital_levels_from_the_vacuum_eV": {"about": "An empty level within 1.2 eV of the vacuum is left out.", "r²SCAN+rVV10": {"free_adsorbate": {"highest_filled": -6.49}}}, "runs_below": "They are those on the slab with its adsorbate, and any that ran out of memory. The references' had like inputs, and are left out with their warnings. The first steps were stopped after six on purpose, which the DFT code can call a failure.", "run_times": ["relaxations with a learned potential, and not DFT, 2 runs (80 atoms): 2 to 28 s each on one shared H100.", "anneals by molecular dynamics, and relaxations with a learned potential, and not DFT (80 atoms): 39 s on one shared H100.", "search for poses with the learned potential PET-MAD-S 1.6.0 and D3 (80 atoms): 582 s on 16 vCPUs (Intel Xeon).", "r²SCAN+rVV10 first steps from several poses in the DFT code, 3 runs (80 atoms): 373 to 659 s each on 8 vCPUs (AMD EPYC).", "r²SCAN+rVV10 relaxation, 4 runs (80 atoms): 69 to 599 s each on 8 vCPUs (AMD EPYC).", "r²SCAN+rVV10 single point, 3 runs (80 atoms): 279 to 961 s each on 8 vCPUs (AMD EPYC, Intel Xeon).", "rev-vdW-DF2 relaxation (80 atoms): 216 s on 8 vCPUs (AMD EPYC).", "rev-vdW-DF2 single point (80 atoms): 91 s on 8 vCPUs (AMD EPYC).", "vdW-DF2 relaxation (80 atoms): 508 s on 8 vCPUs (AMD EPYC).", "vdW-DF2 single point (80 atoms): 86 s on 8 vCPUs (AMD EPYC)."]}